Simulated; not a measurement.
{"step": "SiHN(CH2CH(CH3)(O))(CH3)2* → dmap* + SiH*", "abbreviations": {"dmap": "1-dimethylamino-2-propoxide, C5H12NO"}, "face": "Ni(111)", "about": "Part of a network of reactions for the thermal atomic layer deposition of Ni on itself. The slab was cut from the crystal at rev-vdW-DF2's lattice (a = 3.497 Å), and is 6.1 Å thick, with its lowest 50% of atoms held. It's a magnet in rev-vdW-DF2, with up to 0.7 μB on an atom, and the learned potentials that proposed its structures take no spin. In rev-vdW-DF2's tests of this slab with Cl, CO and an adatom, a finer k-mesh than the energies' moved an energy of adsorption by up to 0.01 eV (0.8%), a wider cell (where the site was the same) by 0.007 eV (0.4%), and more held layers by 0.01 eV (0.6%), where the percentages are of those energies' mean size. r²SCAN+rVV10 makes the clean slab a stronger magnet than rev-vdW-DF2 does (0.81 μB an atom against 0.65), and can stand apart on it: counted from CH₄ and H₂, it puts a C atom 0.48 eV higher, against at most 0.13 on the pure metals without spin.", "method": "Plane-wave PAW DFT in our DFT code. rev-vdW-DF2 made the structures and vibrations, from starts that learned potentials proposed, and r²SCAN+rVV10, optB88-vdW and RPBE are single points on those structures. optB88-vdW is close kin to rev-vdW-DF2, so their agreement shows little, and RPBE has no dispersion, so it binds large fragments too weakly. A star marks what is adsorbed. Each fragment is alone in its cell on a clean face, where a film that grows is crowded and rough. Energies are electronic, with no zero-point energy unless they say so. The slab is Ni64, with its lowest 32 atoms held, in a cell of 0.85 nm² by 25 Å, with a dipole correction. Its k-mesh is 2×2 shifted for structures and 3×3 shifted for energies, which are extrapolated from a Gaussian smearing of 0.2 eV. Each energy had a search for lower electronic states. rev-vdW-DF2's also tested for a magnet, and the other methods have spin only where it found one. Wavenumbers are with the slab held still, so by the reduced mass the stretch of a bond to one of its atoms is too low, by up to about half where that atom is much the lighter. Reactants and products are each at their lowest found, and apart, from runs that aren't among those timed here. Atoms count as bonded within 1.22 times the sum of their covalent radii plus 0.1 Å, and hollows of different stacking aren't told apart.", "search": "The learned potential PET-MAD began 18 scans and 40 guesses with the bonds half made, and refined the lowest, which it also tried at 24 other places. Another learned potential climbed from 32 copies of the lowest tops. DFT tried 3 of the lowest paths, and a lower one may exist. Moves between sites and conformers are taken to be faster than the step. One calculator jumped between all these structures, which is the likely cause of any warning on its trajectory's energy.", "known_errors": ["Against 15 barriers of small molecules on Ru, Rh, Ir and NiAl, derived from measurements (three are those of functionals that match molecular beams, one of them RPBE), the mean absolute error was 0.41 eV (46% of the mean size) in rev-vdW-DF2, 0.50 (55%) in r²SCAN+rVV10, 0.35 (39%) in optB88-vdW and 0.16 (18%) in RPBE. On average rev-vdW-DF2 put the 7 from the gas 0.56 eV (77%) too low, the 5 splittings on the surface 0.29 eV (31%) too low and the 3 recombinations 0.28 eV (22%) too high. In rev-vdW-DF2, 29 differences between them of over 0.2 eV (0.87 on average) were 58% off, and 86% had the right sign. So rev-vdW-DF2 missed our pass mark (0.2 eV and 25%, with differences under 50% off and 85% right in sign). RPBE met it. Trends between faces are barely tested. No measured case had a halogen, a precursor or a large ligand, or was on Mo or a silicide.", "A random 162 steps were searched again on PET-MAD alone, about three times as hard and from another seed. In rev-vdW-DF2 its top was over 0.1 eV lower (about 14% of a typical barrier) in 24, and that much higher in 11. Only 10 of the lower ones were converged saddles that lead to the products, and those were at most 0.5 eV lower.", "As a test of the program alone, VASP made r²SCAN+rVV10 single points on the same structures for 1099 steps of smaller fragments without spin. Its barriers differed from our DFT code's by a mean 0.004 eV (0.6% of their mean size), and by at most 0.03."], "outcome": "The top is a saddle that was converged on DFT's forces, with a negative curvature along its mode. DFT relaxations from its two sides gave the structures before and after it. Those could stop at 0.05 eV/Å, so either may be a shelf and no true minimum.", "top_above_the_reactants_eV": {"rev-vdW-DF2": 0.27, "r²SCAN+rVV10": 0.29, "optB88-vdW": 0.24, "RPBE": 0.13, "range": "0.16 eV, 69% of their mean size (0.05 eV without RPBE)"}, "reaction_energy_eV": {"rev-vdW-DF2": -0.4, "r²SCAN+rVV10": -0.5, "optB88-vdW": -0.43, "RPBE": -0.2, "range": "0.30 eV, 78% of their mean size (0.10 eV without RPBE)", "signs": "agree"}, "rates": {"about": "By transition-state theory, at kT/h over the highest in free energy of the top and the two sides, with no tunnelling, diffusion or count of equivalent paths. Where two fragments meet, a constant is per site, and is to be multiplied by both coverages. The adsorbate's atoms vibrate harmonically on a rigid slab, with imaginary modes and those under 50 cm⁻¹ raised to that, which understates the entropy of what is loosely bound.", "°C": [200, 300, 400], "forward": {"rev-vdW-DF2_zero_point_change_to_the_top_eV": -0.06, "rev-vdW-DF2_prefactor_over_the_top_at_300_°C_per_s": "1.2e+13", "log10_rate_constant_per_s": {"rev-vdW-DF2": [10.8, 11.2, 11.5], "r²SCAN+rVV10": [10.6, 11.1, 11.4], "optB88-vdW": [11.1, 11.5, 11.8], "RPBE": [12.3, 12.5, 12.6], "range": [1.7, 1.4, 1.2], "range_without_RPBE": [0.5, 0.4, 0.4]}}, "backward": {"rev-vdW-DF2_zero_point_change_to_the_top_eV": -0.03, "rev-vdW-DF2_prefactor_over_the_top_at_300_°C_per_s": "1.8e+13", "log10_rate_constant_per_s": {"rev-vdW-DF2": [6.3, 7.6, 8.4], "r²SCAN+rVV10": [5.1, 6.5, 7.5], "optB88-vdW": [6.4, 7.6, 8.5], "RPBE": [10.0, 10.6, 11.0], "range": [4.9, 4.1, 3.5], "range_without_RPBE": [1.3, 1.1, 1.0]}}}, "in_rev-vdW-DF2": {"apart": {"SiHN(CH2CH(CH3)(O))(CH3)2*": "O to 3 Ni; Si to 3 Ni", "dmap*": "O to 3 Ni; N to 1 Ni", "SiH*": "Si to 3 Ni"}, "along_the_path": {"before": {"eV_against_the_top_on_the_structures_mesh": -0.22, "parting_N11–Si20_Å": 2.17, "bonded": "O to 3 Ni; Si to 3 Ni"}, "top": {"eV_against_the_top_on_the_structures_mesh": 0.0, "parting_N11–Si20_Å": 3.21, "bonded": "O to 3 Ni; Si to 4 Ni"}, "after": {"eV_against_the_top_on_the_structures_mesh": -0.16, "parting_N11–Si20_Å": 4.31, "bonded": "O to 3 Ni; Si to 3 Ni"}}, "at_the_top": {"bonds_to_the_slab_Å": {"O7–Ni(s)": [1.96, 1.96, 1.97], "Si20–Ni(s)": [2.13, 2.13, 2.5, 2.6]}, "own_bonds_Å": {"C1–C5": 1.52, "C5–O7": 1.46, "C5–C8": 1.53, "C8–N11": 1.47, "N11–C12": 1.46, "N11–C16": 1.46, "Si20–H21": 1.5}, "bader_charge_e": 0.06, "bader_charges_e": {"C1": 0.01, "C5": 0.45, "O7": -1.03, "C8": 0.32, "N11": -0.94, "C12": 0.32, "C16": 0.33, "Si20": 1.18}, "work_function_eV": {"clean": 5.33, "with_it": 3.94}, "d_band_centre_of_the_bonded_atoms_when_clean_eV": -1.46, "moment_of_the_cell_μB": {"clean": 41.45, "with_it": 40.28}, "largest_move_of_a_slab_atom_Å": 0.14, "wavenumbers_cm-1": "77i 42 61 69 106 122 161 198 215 253 258 265 280 324 349 382 407 415 443 458 525 537 544 811 831 897 902 1016 1024 1033 1070 1080 1098 1137 1173 1236 1264 1279 1301 1349 1360 1390 1400 1421 1423 1426 1431 1437 1445 1451 2095 2808 2825 2835 2909 2923 2938 2949 2983 2993 2999 3004 3027", "structure_Å": "C1 0.00 0.00 3.27; H2 0.61 -0.87 2.96; H3 0.04 0.09 4.37; H4 0.44 0.90 2.82; C5 -1.44 -0.17 2.81; H6 -2.04 0.69 3.13; O7 -1.47 -0.14 1.35; C8 -2.04 -1.48 3.31; H9 -1.77 -2.27 2.58; H10 -1.55 -1.75 4.28; N11 -3.50 -1.48 3.48; C12 -3.99 -2.85 3.60; H13 -3.73 -3.42 2.69; H14 -5.09 -2.85 3.69; H15 -3.56 -3.37 4.49; C16 -3.87 -0.71 4.66; H17 -3.38 -1.10 5.58; H18 -4.96 -0.75 4.81; H19 -3.59 0.35 4.54; Si20 -5.87 -0.44 1.60; H21 -6.12 -0.35 3.07; Ni(s) -0.18 0.60 0.06; Ni(s) -2.74 0.63 0.07; Ni(s) -1.50 -1.61 0.06; Ni(s) -7.59 0.56 0.09; Ni(s) -6.49 -1.67 -0.03; Ni(s) -5.15 0.71 -0.04; Ni(s) -4.05 -1.54 0.10"}}, "run_times": ["a search for a fragment's poses with the learned potential PET-MAD (85 atoms): 858 s on 16 vCPUs (AMD EPYC).", "a search for a step's saddles with the learned potential PET-MAD (85 atoms): 2,099 s on 16 vCPUs (AMD EPYC).", "rev-vdW-DF2 search for a saddle and its ends in our DFT code, with the learned potential PET-MAD choosing the steps, 2 runs (85 atoms): 679 to 1,309 s each on 16 vCPUs (AMD EPYC, Intel Xeon).", "rev-vdW-DF2 relaxation of a slab in our DFT code (64 atoms): 78 s on 16 vCPUs (AMD EPYC).", "rev-vdW-DF2 single point on a slab in our DFT code, with a search for lower electronic states, 3 runs (64 to 85 atoms): 123 to 322 s each on 16 vCPUs (AMD EPYC, Intel Xeon).", "r²SCAN+rVV10 single point on a slab in our DFT code, with a search for lower electronic states, 2 runs (64 to 85 atoms): 438 to 859 s each on 16 vCPUs (AMD EPYC).", "optB88-vdW single point on a slab in our DFT code, with a search for lower electronic states, 2 runs (64 to 85 atoms): 313 to 463 s each on 16 vCPUs (Intel Xeon).", "RPBE single point on a slab in our DFT code, with a search for lower electronic states, 2 runs (64 to 85 atoms): 187 to 301 s each on 16 vCPUs (Intel Xeon).", "searches for saddles and their ends with a learned potential, and not DFT (85 atoms): 19 s on one shared H100.", "rev-vdW-DF2 force constants of an adsorbate by finite differences in our DFT code, 4 runs (85 atoms): 1,199 to 1,931 s each on 16 vCPUs (AMD EPYC, Intel Xeon)."]}